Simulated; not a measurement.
{"formula": "Cs2TlFeF6", "space_group": "Fm-3m", "property": "quasiparticle band gap", "method": {"name": "G₀W₀ from r²SCAN, without phonons or spin–orbit coupling", "program": "VASP 6.6.1", "known_error": "In our tests on 16 magnetic insulators of 3d metals, G₀W₀ from r²SCAN missed the measured gap, mostly an optical one, by 0.35 eV on average and by 1.1 at worst, and was usually too narrow."}, "notes": ["The d orbitals of Fe are filled as in the ground state, but neither r²SCAN nor G₀W₀ has a U.", "Whether the gap is direct is judged in the zone of the magnetic cell, which is twice as large as the crystal's primitive cell and folds its bands.", "Spin–orbit coupling on Tl can narrow the gap by tenths of an eV or more where its p or d states form a band edge, above all a degenerate one.", "Excitations within a partly filled d shell can absorb light far below this gap.", "VASP gives the quasiparticle levels, in the ground state's magnetic order, and our own scripts extrapolate them in k-points and basis and interpolate them between k-points.", "The remaining notes are on the crystal's structure and ground state.", "r²SCAN+U can choose the wrong magnetic order, or give one to a crystal that really has none."], "caution": "Some of these results are doubtful; see the notes after them.", "structure": {"cell": {"a": 9.226}, "sites": [["Cs", "8c", 0.25, 0.25, 0.25], ["Tl", "4a", 0, 0, 0], ["Fe", "4b", 0.5, 0.5, 0.5], ["F", "24e", 0.2889, 0, 0]], "relaxed_in": "r²SCAN+U (U = 2.5 eV on Fe)", "starting_structure": "a calculated one from the Materials Project"}, "values": {"band_gap_eV": 5.24, "gap_type": "direct, or nearly so", "least_direct_gap_eV": 5.24, "numerical_error_eV": 0.17, "band_gap_with_spin_orbit_eV": null, "band_gap_in_r²SCAN_eV": 2.21, "quasiparticle_weight_at_valence_top": 0.79, "quasiparticle_weight_at_conduction_bottom": 0.68}, "ground_state": {"method": "r²SCAN+U", "program": "our DFT code", "energy_above_hull_meV_per_atom": 0, "band_gap_eV": 2.99, "band_gap_with_spin_orbit_eV": 2.96, "magnetic_order": "antiferromagnetic"}, "notes_on_the_results": {"notes": ["Other k-points, in another valley or along a flat band, lie so near an edge in energy that whether the gap is direct is too close to tell.", "By their charge within the atoms' spheres, the states at the top are 46% F p, 22% Fe d and 18% Tl s, and those at the bottom 85% Fe d. In these runs r²SCAN's own gap is 2.21 eV. The electrons' permittivity ε∞, in the RPA on r²SCAN's orbitals, is 2.6 on the finest mesh. The quasiparticles' weights Z are 0.79 at the top and 0.68 at the bottom.", "Convergence: meshes of 4 and 8 k-points, with the screening and the empty bands cut off at 100 eV, put the two edge states 5.87 eV apart. Extrapolating the mesh changes that by −0.01 eV, and extrapolating the basis by −0.62 eV. These steps are numerical, and only their sum is G₀W₀'s gap. The basis's effect was found on a coarse mesh, in the chemical cell with parallel spins, with cutoffs of up to 400 eV, and carried to these states by a fit on their orbitals. The gap's numerical error is about ±0.17 eV, mostly from the basis.", "With spin–orbit coupling and the spins along c, the gap is 5.23 eV. The shifts are those of like states in self-consistent r²SCAN+U, at the edges' k-points and others near them in energy. That run has a U of 4 eV, starts from the collinear filling of the d orbitals, and tries no other. These values with the coupling are unsure, since on Tl the coupling may be strong enough to reorder a shell or to bring another level to the gap, which such shifts would miss."]}, "run_times": {"this_property": ["VASP, G₀W₀@r²SCAN quasiparticle energies with ground states in r²SCAN+U and r²SCAN, 2 runs (100 eV screening cutoff, spin-polarised): 1.9 min (10 atoms, 1 k-point, 496 bands) and 12 min (20 atoms, 4 k-points, 992 bands) on 16 vCPUs.", "VASP, G₀W₀@r²SCAN quasiparticle energies with ground states in r²SCAN+U and r²SCAN, 3 runs (spin-polarised): from 9.0 min (10 atoms, 1 k-point, 1,920 bands, 260 eV screening cutoff) to 18 min (10 atoms, 1 k-point, 3,616 bands, 400 eV screening cutoff) on 32 vCPUs, summing to 45 min.", "VASP, r²SCAN+U band energies with and without spin–orbit coupling, including ground states in r²SCAN+U and r²SCAN (20 atoms, 1 k-point, spin-polarised): 32 min on 16 vCPUs (AMD EPYC).", "Together these used 36 vCPU-hours."]}}